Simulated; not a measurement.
{"reaction": "HfF(NMe2)3 → HfF(NMe2)2 + NMe2", "what": "Loss of NMe2 from tris(dimethylamido)fluorohafnium as a radical, in the gas", "ligands": {"NMe2": "dimethylamido"}, "about": "Each species is calculated as one uncharged molecule in vacuum, in its lowest form found, whatever its form in a real solid, liquid or vapour. Molecules are chosen to fill series, and some have never been made.", "series": ["Loss of NMe2 from MF(NMe2)3 as a radical, in the gas", "Loss of X from HfFX3 as a radical, in the gas", "Loss of NMe2 from Hf(NMe2)3Z as a radical, in the gas"], "method": {"program": "The DFT code, in Gaussian basis sets, with all electrons and scalar relativity (X2C).", "structures": "Shapes, conformers and spins were searched with the learned potential OrbMol-v2. The lowest few of each spin were then relaxed in PBE0-D3(BJ), which also gave the harmonic vibrations. That used x2c-TZVPPall on C and H, and the energies' basis on other atoms.", "energies": "Single points on those structures, each with a search for lower electronic states, in x2c-TZVPPall (quadruple zeta from K on) with added diffuse functions, and with no counterpoise correction. Open shells are unrestricted, and so is a singlet where that lowers it. Each species has the spin that is lowest in ωB97M-V, which is the main method. ωB97M(2) is a double hybrid. Its second-order term can fail badly for a partly filled d shell, above all in the first row.", "CCSD(T)": "On restricted Hartree–Fock orbitals, in x2c-TZVPPall, plus MP2's change on going to x2c-QZVPPall with added diffuse functions. Hf to Hg instead have cc-pwCVTZ-PP and cc-pwCVQZ-PP, with core potentials. The valence is correlated, with any shells just under it, and the rest is frozen. It isn't extrapolated to a complete basis.", "thermal_terms": "An ideal gas at 1 bar, of rigid rotors with PBE0-D3(BJ)'s unscaled harmonic vibrations. The entropy of modes under about 100 cm⁻¹ is damped by Grimme's formula. Only one conformer counts, so entropies and free energies of floppy molecules are rough. All the methods share these terms, and the spin–orbit shift.", "charges_and_bond_orders": "Intrinsic charges and spin populations come from the DFT code's own form of intrinsic atomic orbitals, and bond orders are Wiberg–Mayer indices in similar orbitals.", "spin_orbit_coupling": "Its shift is that of self-consistent two-component PBE0, in a triple-zeta basis with spin–orbit core potentials on heavy atoms. A light degenerate radical has its first-order lowering instead, and a free F, Cl or Br atom has its hydride's shift plus that lowering (an atom's from the DFT code's built-in PBE atom)."}, "check_against_measurements": "This reaction counts as unchecked, as the check had too few cases like it. On 30 measured transition metals' bond enthalpies (nearly all to F, Cl or methyl, and none of them to Zr or Hf), ωB97M-V is off by a mean of 18 kJ/mol (4.8%), and passes the marks that were set beforehand.", "check_of_the_search": "Of 139 random reactions that were searched again, with 2.5 times the effort and other random starts, 0 of 263 species and 2 of 32 saddles came out over 4 kJ/mol lower. The largest fall in a barrier was 41 kJ/mol (13%). The reaction enthalpies moved by a mean of 0.1 kJ/mol (0.04%). That leaves out 1 whose repeat hadn't ended.", "products_less_reactants": {"enthalpy_at_298_K_kJ_per_mol": {"ωB97M-V": 391.6, "PBE0-D3(BJ)": 371.9, "r²SCAN-D4": 363.2, "ωB97M(2)": 396.0, "CCSD(T)": 395.7}, "agreement": "The 5 values agree on its sign. They span 33 kJ/mol, or 8% of ωB97M-V's.", "its_parts_kJ_per_mol": {"ωB97M-V electronic energy": 400.8, "spin–orbit shift": 0.2, "PBE0-D3(BJ) zero-point energy": -10.7, "heating to 298 K": 1.2}, "PBE0-D3(BJ)_entropy_at_298_K_J_per_mol_K": 192, "ωB97M-V_Gibbs_energy_at_1_bar_kJ_per_mol": {"298 K": 334, "500 K": 295, "700 K": 256}, "D3(BJ)_dispersion's_part_of_PBE0's_value_kJ_per_mol": 17.6}, "the_broken_bond_in_PBE0-D3(BJ)": {"ligand": "NMe2", "distances_Å": {"Hf–N": 2.02}, "bond_order": 0.99, "relaxed_force_constant_N_per_m": 316, "ligand's_intrinsic_charge_e": -0.32, "ligand's_Bader_charge_e": -0.58, "electronic_energy_to_part_the_unrelaxed_fragments_kJ_per_mol": 409, "their_relaxation_afterwards_kJ_per_mol": {"the rest": -27, "the ligand": -2}}, "ceilings_on_the_rate": {"method": "A rough ceiling, as no path was searched: the equilibrium constant, times the rate at which the two products would rejoin if every collision of hard spheres 5 Å across did so, and at most kT/h. A barrier to rejoining, a change of spin or the need to line up makes the real rate lower, perhaps by powers of ten. It's the forward rate alone, in the high-pressure limit, so a small molecule at a reactor's pressure can be far slower, and a surface far faster. The rates aren't checked against measurements, and an error of 10 kJ/mol changes one 8-fold at 300 °C. The methods share their entropies, whose error can be tenfold too, and isn't in the spread.", "200 °C": {"log10_of_the_rate_per_s": {"ωB97M-V": -23.3, "PBE0-D3(BJ)": -21.1, "r²SCAN-D4": -20.2, "ωB97M(2)": -23.8, "CCSD(T)": -23.8}, "spread_across_methods_in_powers_of_ten": 3.6, "in_ωB97M-V": {"set_by": "the products' parting", "ΔH_kJ_per_mol": 390, "log10_of_the_prefactor_of_exp(−ΔH/RT)_per_s": 19.7}}, "300 °C": {"log10_of_the_rate_per_s": {"ωB97M-V": -15.8, "PBE0-D3(BJ)": -14.0, "r²SCAN-D4": -13.2, "ωB97M(2)": -16.2, "CCSD(T)": -16.2}, "spread_across_methods_in_powers_of_ten": 3.0, "in_ωB97M-V": {"set_by": "the products' parting", "ΔH_kJ_per_mol": 389, "log10_of_the_prefactor_of_exp(−ΔH/RT)_per_s": 19.6}}, "400 °C": {"log10_of_the_rate_per_s": {"ωB97M-V": -10.5, "PBE0-D3(BJ)": -9.0, "r²SCAN-D4": -8.3, "ωB97M(2)": -10.9, "CCSD(T)": -10.8}, "spread_across_methods_in_powers_of_ten": 2.5, "in_ωB97M-V": {"set_by": "the products' parting", "ΔH_kJ_per_mol": 387, "log10_of_the_prefactor_of_exp(−ΔH/RT)_per_s": 19.5}}}, "species": [{"species": "HfF(NMe2)3", "name": "tris(dimethylamido)fluorohafnium", "formula": "C6H18FHfN3", "spin": "singlet", "starts_relaxed": {"by the learned potential": 32, "by DFT, until clearly higher": 1}, "in_PBE0-D3(BJ)": {"bonds_to_the_centre": [{"ligand": "F", "count": 1, "distances_Å": {"Hf–F": 1.934}, "bond_order": 0.74, "relaxed_force_constant_N_per_m": 345, "ligand's_intrinsic_charge_e": -0.55}, {"ligand": "NMe2", "count": 3, "distances_Å": {"Hf–N": 2.02}, "bond_order": 0.99, "relaxed_force_constant_N_per_m": 316, "ligand's_intrinsic_charge_e": -0.32}], "angles_degrees": {"F–Hf–N": [111], "N–Hf–N": [108]}, "centre's_charge_e": {"intrinsic": 1.49, "Bader": 2.51}, "dipole_moment_D": 1.97, "highest_filled_level_eV": -6.16, "orbital_gap_eV": 5.82, "zero_point_energy_kJ_per_mol": 645.1, "entropy_at_298_K_J_per_mol_K": 557, "strongest_harmonic_infrared_bands_[cm⁻¹,km/mol]": [[988, 374], [1213, 132], [1295, 156], [2972, 628], [3008, 250]], "atoms_Å": "Hf 0.000 0.000 0.000; F -1.298 0.844 -1.160; C 0.442 -3.124 0.082; N -0.398 -1.966 0.236; C -1.764 -2.312 0.557; H 0.486 -3.718 1.006; H 1.461 -2.826 -0.171; H 0.076 -3.790 -0.713; H -2.223 -2.939 -0.219; H -1.834 -2.856 1.510; H -2.387 -1.414 0.654; C 0.069 2.287 1.877; N 0.005 0.844 1.835; C -0.094 0.257 3.146; H -0.817 2.725 2.357; H 0.954 2.640 2.426; H 0.128 2.709 0.867; H -0.151 -0.830 3.074; H -0.985 0.610 3.684; H 0.778 0.507 3.767; C 3.092 0.629 -0.150; N 1.870 0.157 -0.747; C 2.037 -0.207 -2.136; H 3.877 -0.142 -0.172; H 3.490 1.509 -0.676; H 2.926 0.905 0.892; H 2.386 0.639 -2.745; H 2.761 -1.025 -2.259; H 1.091 -0.548 -2.572"}}, {"species": "HfF(NMe2)2", "name": "bis(dimethylamido)fluorohafnium", "formula": "C4H12FHfN2", "spin": "doublet", "⟨S²⟩_in_ωB97M-V": 0.752, "starts_relaxed": {"by the learned potential": 32, "by DFT, until clearly higher": 1}, "in_PBE0-D3(BJ)": {"bonds_to_the_centre": [{"ligand": "F", "count": 1, "distances_Å": {"Hf–F": 1.912}, "bond_order": 0.83, "relaxed_force_constant_N_per_m": 373, "ligand's_intrinsic_charge_e": -0.51}, {"ligand": "NMe2", "count": 2, "distances_Å": {"Hf–N": 2.012}, "bond_order": 1.04, "relaxed_force_constant_N_per_m": 325, "ligand's_intrinsic_charge_e": -0.31}], "angles_degrees": {"F–Hf–N": [119], "N–Hf–N": [122]}, "centre's_charge_e": {"intrinsic": 1.12, "Bader": 1.95}, "centre's_intrinsic_spin_population": 1.05, "dipole_moment_D": 2.39, "highest_filled_level_eV": -4.49, "orbital_gap_eV": 3.16, "zero_point_energy_kJ_per_mol": 431.6, "entropy_at_298_K_J_per_mol_K": 469, "strongest_harmonic_infrared_bands_[cm⁻¹,km/mol]": [[620, 100], [986, 214], [1296, 92], [2983, 371], [3025, 129]], "atoms_Å": "Hf 0.000 0.000 0.000; F -1.346 -0.766 1.121; C 1.633 2.648 -0.299; N 0.643 1.865 0.394; C 0.078 2.581 1.518; H 1.206 3.580 -0.693; H 2.468 2.920 0.361; H 2.052 2.097 -1.145; H -0.673 1.974 2.034; H 0.847 2.847 2.255; H -0.414 3.509 1.199; C 0.202 -2.424 -1.748; N 0.721 -1.091 -1.529; C 1.730 -0.741 -2.495; H -0.565 -2.675 -1.009; H -0.256 -2.521 -2.741; H 0.993 -3.182 -1.670; H 1.333 -0.766 -3.519; H 2.114 0.267 -2.319; H 2.584 -1.430 -2.454"}}, {"species": "NMe2", "name": "dimethylaminyl radical", "formula": "C2H6N", "smiles": "C[N]C", "spin": "doublet", "⟨S²⟩_in_ωB97M-V": 0.754}], "run_times": ["search over shapes, conformers and spins, with the learned potential OrbMol-v2, 3 runs (9 to 29 atoms): 11 to 212 s each on 4 vCPUs (AMD EPYC).", "PBE0-D3(BJ) relaxations and vibrations, in the DFT code (29 atoms): 212 s on 16 vCPUs (AMD EPYC).", "single points in four functionals, with PBE0's charges and bond orders, in the DFT code (29 atoms): 120 s on 16 vCPUs (AMD EPYC).", "PBE0-D3(BJ) relaxations and vibrations, in the DFT code (20 atoms): 598 s on 8 vCPUs (AMD EPYC).", "single points in four functionals, with PBE0's charges and bond orders, in the DFT code (20 atoms): 358 s on 8 vCPUs (AMD EPYC).", "PBE0-D3(BJ) relaxations and vibrations, in the DFT code (9 atoms): 16 s on 4 vCPUs (AMD EPYC).", "single points in four functionals, with PBE0's charges and bond orders, in the DFT code (9 atoms): 31 s on 4 vCPUs (AMD EPYC).", "PBE0 single points without and with spin–orbit coupling, in the DFT code, 2 runs (20 to 29 atoms): 22 to 98 s each on 8 vCPUs (AMD EPYC).", "CCSD(T) in a triple-zeta basis, and MP2 in a quadruple-zeta one, in the DFT code (29 atoms): 61 s on one H200.", "CCSD(T) in a triple-zeta basis, and MP2 in a quadruple-zeta one, in the DFT code (20 atoms): 82 s on one H100.", "PBE0 single points without and with spin–orbit coupling, in the DFT code (9 atoms): 23 s on 4 vCPUs (AMD EPYC).", "CCSD(T) in a triple-zeta basis, and MP2 in a quadruple-zeta one, in the DFT code (9 atoms): 28 s on 8 vCPUs (AMD EPYC).", "PBE0-D3(BJ) single points of the two unrelaxed fragments, in the DFT code (20 atoms): 44 s on 8 vCPUs (AMD EPYC)."]}